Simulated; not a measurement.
{"formula": "Y2RuIr3Si4", "space_group": "P-4m2", "property": "Mössbauer parameters", "of": {"nucleus": "99Ru"}, "method": {"name": "r²SCAN", "program": "dft", "known_error": "In our tests its isomer shifts missed 11 measured ones by 0.06 mm/s on average, of a range of 1.9."}, "notes": ["The parameters are for atoms at rest. Velocities are for the γ ray of 89.4 keV. The coupling is eQVzz, for the excited level's tabulated quadrupole moment Q of +231 mb (Stone, IAEA, INDC(NDS)-0833, 2021).", "The isomer shift is against Ru metal, from the density at the nucleus by a straight line that is fitted to the measured shifts of 11 sites. Four of those are complex ions, which we calculated in salts of our own choice. We haven't compared this nucleus's calculated couplings with measured ones.", "Spin–orbit coupling is left out, which can move the gradients at and beside Ir. In our tests it moved some heavy elements' by next to nothing, and Bi's in Bi₂Se₃ by over half."], "structure": {"cell": {"a": 4.157, "c": 9.597}, "sites": [["Y", "2g", 0, 0.5, 0.2506], ["Ru", "1a", 0, 0, 0], ["Ir", "1b", 0.5, 0.5, 0], ["Ir", "2g", 0, 0.5, 0.6276], ["Si", "1c", 0.5, 0.5, 0.5], ["Si", "1d", 0, 0, 0.5], ["Si", "2g", 0, 0.5, 0.8755]], "relaxed_in": "r²SCAN", "starting_structure": "a calculated one from the Alexandria database"}, "values": {"sites": {"Ru": {"isomer_shift_mm_per_s": -0.31, "quadrupole_coupling_mm_per_s": 0.61, "Vzz_1e21_V_per_m2": 7.86, "asymmetry": 0, "Vzz_axis": "along c"}}}, "ground_state": {"method": "r²SCAN", "program": "dft", "energy_above_hull_meV_per_atom": 47, "magnetic_order": "none"}, "notes_on_the_results": {"notes": ["By Löwdin's projections, Ru's d orbitals hold 7.59 electrons, and dxy + dx²−y² − (dxz + dyz)/2 − dz² is −0.28, with z along the axis of Vzz. These counts move charge from anions to cations, so they compare only between sites with like neighbours, and to about 0.03 electron. A positive imbalance makes Vzz more positive, but uneven p orbitals, which aren't counted, often outweigh it."]}, "run_times": {"this_property": ["r²SCAN single point with electric field gradients (10 atoms, 2,352 k-points): 21 s on 16 vCPUs (AMD EPYC).", "r²SCAN single point with electric field gradients (10 atoms, 1,152 k-points): 30 s on 4 vCPUs (AMD EPYC).", "r²SCAN single point (10 atoms, 576 k-points): 30 s on 4 vCPUs (AMD EPYC).", "Together these used 9.6 vCPU-minutes."]}}